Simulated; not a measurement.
{"formula": "TiMo3Mn2B4", "space_group": "Amm2", "property": "relaxed structure and formation energy", "method": {"name": "r²SCAN", "program": "dft", "known_error": "On magnetic metals in our tests, it missed measured formation enthalpies by 0.08 eV per atom and volumes by 2% on average. Its competing phases and elements may have used any of our builds. Put on one zero, their energies agreed within 0.13 meV per atom in nine of ten, but about one magnetic run in fifty ended in another state."}, "notes": ["A learned potential took the relaxation's first steps, and DFT finished it. No distortion of lower symmetry was looked for, except any that an order of spins or orbitals brings, so the crystal may be unstable against one.", "The hull is built from a list of measured and predicted phases of these elements, in the same method. Most of those were relaxed by a learned potential and then loosely by DFT, which in a few left the potential's cell as it was.", "In our tests the cohesive energies of 22 transition metals missed by 0.4 eV per atom on average, and a compound carries its elements' errors in proportion.", "The states at the Fermi level are averaged over about 0.1 eV.", "A label such as Mo1 counts that element's sites, in the structure's order.", "Our list of phases has no other structure of this formula, so none was compared.", "r²SCAN can give a metal moments that are too large, or that the real one lacks, and can choose the wrong order."], "values": {"formation_energy_eV_per_atom": -0.571, "energy_above_hull_meV_per_atom": 24, "cohesive_energy_eV_per_atom": 5.85, "band_gap_eV": 0.0, "states_at_fermi_level_per_eV_per_atom": 0.4, "unenhanced_sommerfeld_coefficient_mJ_per_K2_per_mol_of_atoms": 0.93, "density_g_per_cm3": 7.62, "volume_Å3_per_atom": 10.65, "magnetic_order": "antiferromagnetic", "kind_of_order_is_decided_in_this_method": true, "net_moment_μB_per_formula_unit": 0.0, "dimensions_of_bonding": 3, "is_polar": true, "nearest_neighbours_Å": {"B–B": 1.8, "Mn–B": 2.33, "Mo–B": 2.33, "Ti–B": 2.34}, "neighbours": {"Ti": "6 B (4 at 2.34 and 2 at 2.36 Å), 4 Mn at 2.64 Å, 5 Mo (1 at 2.95, 2 at 3.01 and 2 at 3.02 Å) and 2 Ti at 3.16 Å", "Mo1": "6 B (2 at 2.34 and 4 at 2.35 Å), 4 Mn at 2.66 Å, 1 Ti at 2.95 Å and 6 Mo (4 at 3.02 and 2 at 3.16 Å)", "Mo2": "6 B (2 at 2.33, 2 at 2.34 and 2 at 2.35 Å), 4 Mn (2 at 2.66 and 2 at 2.67 Å), 5 Mo (1 at 2.90, 2 at 3.02 and 2 at 3.16 Å) and 2 Ti at 3.01 and 3.02 Å", "Mn": "4 B (1 at 2.33, 2 at 2.35 and 1 at 2.36 Å), 2 Ti at 2.64 Å and 6 Mo (4 at 2.66 and 2 at 2.67 Å)", "B1": "1 B at 1.83 Å, 6 Mo at 2.34 Å and 2 Mn at 2.35 Å", "B2 and B3": "1 B at 1.80 to 1.83 Å, 2 Mn at 2.33 to 2.36 Å, 4 Mo at 2.33 to 2.35 Å and 2 Ti at 2.34 to 2.36 Å"}, "shortest_distances_of_other_pairs_Å": {"Mn–Mn": 3.16}, "lowest_mixture_of_other_formulas": [{"formula": "Mo2MnB2", "space_group": "P4/mbm", "share_of_atoms": 0.5, "formation_energy_eV_per_atom": -0.499, "structure_is_from": "the Materials Project"}, {"formula": "TiMoB2", "space_group": "Amm2", "share_of_atoms": 0.4, "formation_energy_eV_per_atom": -0.862, "structure_is_from": "the Materials Project"}, {"formula": "Mn", "share_of_atoms": 0.1}], "energy_above_that_mixture_meV_per_atom": 24}, "structure": {"cell": {"a": 3.165, "b": 8.159, "c": 8.248}, "sites": [["Ti", "2a", 0, 0, 0], ["Mo", "2a", 0, 0, 0.3577], ["Mo", "4d", 0, 0.1776, 0.6785], ["Mn", "4e", 0.5, 0.2481, 0.9277], ["B", "2b", 0.5, 0, 0.5662], ["B", "2b", 0.5, 0, 0.7883], ["B", "4e", 0.5, 0.1101, 0.1777]], "relaxed_in": "r²SCAN", "before_relaxation": {"source": "a calculated one, made by putting other elements into a structure from the Materials Project or the Crystallography Open Database and relaxing it with the learned potential PET-OMat", "space_group": "Amm2", "cell": {"a": 3.172, "b": 8.101, "c": 8.182}, "sites": [["Ti", "2a", 0, 0, 0], ["Mo", "2a", 0, 0, 0.3586], ["Mo", "4d", 0, 0.1785, 0.68], ["Mn", "4e", 0.5, 0.2481, 0.9296], ["B", "2b", 0.5, 0, 0.5666], ["B", "2b", 0.5, 0, 0.7923], ["B", "4e", 0.5, 0.113, 0.1805]]}}, "notes_on_the_results": {"notes": ["The formation energy is relative to ω-Ti (lower in r²SCAN than its usual form), bcc Mo, antiferromagnetic δ-Mn (lower in r²SCAN than its usual form) and α-rhombohedral B."]}, "run_times": {"relaxation_and_ground_state": ["r²SCAN single point, 4 runs (10 atoms): from 15 s (80 k-points, spin-polarised) to 27 s (448 k-points, spin-polarised, light settings) on 4 vCPUs (AMD EPYC), summing to 81 s.", "r²SCAN single point, 15 runs (spin-polarised): from 9 s (10 atoms, 512 k-points, light settings) to 43 s (40 atoms, 128 k-points, light settings) on 16 vCPUs (AMD EPYC), summing to 5.5 min.", "r²SCAN relaxation, 4 runs (spin-polarised): from 18 s (10 atoms, 350 k-points, 6 steps) to 33 s (20 atoms, 192 k-points, 5 steps) on 16 vCPUs (AMD EPYC), summing to 1.7 min.", "r²SCAN single point with band energies (20 atoms, 400 k-points, bands at 200 k-points, spin-polarised): 64 s on 16 vCPUs (AMD EPYC).", "Together these used 2.3 vCPU-hours."]}}